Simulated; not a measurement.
{"conductor": "Ni (fcc)", "space_group": "Fm-3m (225)", "shape": "a free-standing (100) film", "atoms_in_the_bare_cut's_repeat": "Ni4", "nominal_thickness_nm_at_PBEsol's_lattice": 0.69, "series": ["The (100) films of Ni (fcc)", "Conductors' bare films of about 0.7 nm in thickness"], "about": "The ballistic conductance counts the channels that are open along the current, with the atoms at rest. It's the most that this perfect periodic structure could pass, with ideal contacts, and isn't a resistivity: a real line conducts far less once it's longer than a mean free path, and roughness can scatter its surface's states most.", "method": "Plane-wave PAW DFT in VASP, in PBEsol, r²SCAN and RPBE, at 450 eV, with the datasets Ni, about 15 Å of vacuum and no dipole correction. The structure is PBEsol's, and in r²SCAN and RPBE it's scaled evenly to that method's own bulk volume, without being relaxed again. The self-consistent run, which gives the work function, has a Gaussian smearing of 0.06 eV, and k-points that span 60 Å or more. In its fixed potential we took the bands and their slopes at 1710 k-points in PBEsol, on a mesh that is 3 times as fine near the Fermi level. Our own script then continued each level linearly across its cell of that mesh, found the chemical potential at 300 K, and averaged the number of open channels over the electrons' energies. The bulk's values are calculated likewise, along the same direction. The nominal thickness is that of a layer that holds the conductor's atoms at the bulk's mean volume for an atom. The excess energy is at 0 K, over as much of the bulk crystal as its atoms make. 1 fΩ m² is 10⁻¹⁵ Ω m², and one quantum is 77.5 µS.", "structure_found_by": "It's a flat cut through the crystal. It keeps PBEsol's bulk lattice along its plane, in the shortest repeat. PBEsol relaxed all its atoms, both as cut and from a shaken start with no symmetry. The shaken one ended no lower, to within 4 meV, so PBEsol then relaxed the other. Longer repeats and other packings weren't searched, so it needn't be the lowest form, and a real film might reconstruct or break up. PBEsol's relaxation has 0.1 eV of smearing, and k-points that span 40 Å or more. With those it also tried a start with parallel moments and one with mixed signs. As in the bulk, it was relaxed with moments, and the lowest state was kept. The other methods start from its moments. Each method's final run also started from larger moments, whose state is taken, with no further relaxation, if it's over 3 meV lower. Another magnetic order may be lower still.", "tests": "Our sums gave free electrons' exact conductance within 1% in one, two and three dimensions, but they can miscount at a node or a small gap, usually upwards, unless the mesh there is very fine. Several metals' bulk conductances are within about 1% of those that a second code, our DFT code, gave by another method, and CoSi's and CuAl2's within 3%. A finer mesh moved most tested bulks' by at most about 1%. In seven films, of Cu, Ru, Mo, NiAl, MoP, CoSi and NbAs, a cutoff of 600 eV, 5 Å more vacuum, denser k-points or a finer mesh for the bands moved r²SCAN's conductance by at most 1.1%, its excess energy by 0.4% and its work function by 0.03 eV (0.7%). ", "lab_check": "The conductance hasn't been checked against measurements. The work functions missed our check, on 24 clean faces of ten elements, in films of 1.5 nm or more, against Derry, Kern and Worth's recommended values (as arXiv:1902.07811 quotes them). On average r²SCAN's were 0.28 eV (5.9%) off, PBEsol's 0.20 eV (4.2%) and RPBE's 0.41 eV (8.7%), mostly too low, where our mark was 5%. Their changes between faces were 38 to 43% off, against a mark of 35%, though about 89% had the right sign.", "results": {"PBEsol": {"ballistic_conductance_along": {"[011]": {"in_quanta_of_2e2_over_h_per_nm_of_width": 14.8, "per_area_of_the_cross_section_per_fOhm_m2": 1.65, "the_bulk's_per_fOhm_m2": 1.9, "over_the_bulk's": 0.869, "quanta_with_the_chemical_potential_shifted_by_eV": {"-0.2": 15.3, "-0.1": 16.5, "+0.1": 13.7, "+0.2": 13.0}, "percent_in_the_up_spin": 32, "conductivity_over_the_bulk's_if_all_states_had_one_lifetime": 0.82}, "[001]": {"in_quanta_of_2e2_over_h_per_nm_of_width": 14.7, "per_area_of_the_cross_section_per_fOhm_m2": 1.64, "the_bulk's_per_fOhm_m2": 1.94, "over_the_bulk's": 0.847, "quanta_with_the_chemical_potential_shifted_by_eV": {"-0.2": 15.3, "-0.1": 16.6, "+0.1": 13.3, "+0.2": 12.3}, "percent_in_the_up_spin": 30, "conductivity_over_the_bulk's_if_all_states_had_one_lifetime": 0.82}}, "density_of_states_at_the_chemical_potential_per_eV_and_atom_of_the_conductor": 1.79, "the_bulk's_density_of_states": 1.67, "work_function_eV": 5.04, "excess_energy_eV_per_atom": 0.491, "excess_energy_per_nominal_surface_J_m2": 2.63, "moments_in_the_atoms'_spheres_muB": {"least": 0.65, "most": 0.7, "sum": 2.7}}, "r²SCAN": {"lengths_scaled_by": 1.0049, "ballistic_conductance_along": {"[011]": {"in_quanta_of_2e2_over_h_per_nm_of_width": 14.2, "per_area_of_the_cross_section_per_fOhm_m2": 1.58, "the_bulk's_per_fOhm_m2": 1.7, "over_the_bulk's": 0.932, "quanta_with_the_chemical_potential_shifted_by_eV": {"-0.2": 14.7, "-0.1": 14.7, "+0.1": 14.0, "+0.2": 13.7}, "percent_in_the_up_spin": 35, "conductivity_over_the_bulk's_if_all_states_had_one_lifetime": 0.918}, "[001]": {"in_quanta_of_2e2_over_h_per_nm_of_width": 13.8, "per_area_of_the_cross_section_per_fOhm_m2": 1.54, "the_bulk's_per_fOhm_m2": 1.68, "over_the_bulk's": 0.915, "quanta_with_the_chemical_potential_shifted_by_eV": {"-0.2": 14.4, "-0.1": 14.3, "+0.1": 13.7, "+0.2": 13.1}, "percent_in_the_up_spin": 34, "conductivity_over_the_bulk's_if_all_states_had_one_lifetime": 0.918}}, "density_of_states_at_the_chemical_potential_per_eV_and_atom_of_the_conductor": 1.33, "the_bulk's_density_of_states": 1.2, "work_function_eV": 4.92, "excess_energy_eV_per_atom": 0.478, "excess_energy_per_nominal_surface_J_m2": 2.53, "moments_in_the_atoms'_spheres_muB": {"least": 0.75, "most": 0.81, "sum": 3.12}}, "RPBE": {"lengths_scaled_by": 1.026, "ballistic_conductance_along": {"[011]": {"in_quanta_of_2e2_over_h_per_nm_of_width": 14.6, "per_area_of_the_cross_section_per_fOhm_m2": 1.59, "the_bulk's_per_fOhm_m2": 1.74, "over_the_bulk's": 0.912, "quanta_with_the_chemical_potential_shifted_by_eV": {"-0.2": 14.4, "-0.1": 15.7, "+0.1": 13.3, "+0.2": 12.4}, "percent_in_the_up_spin": 32, "conductivity_over_the_bulk's_if_all_states_had_one_lifetime": 0.863}, "[001]": {"in_quanta_of_2e2_over_h_per_nm_of_width": 14.4, "per_area_of_the_cross_section_per_fOhm_m2": 1.57, "the_bulk's_per_fOhm_m2": 1.76, "over_the_bulk's": 0.889, "quanta_with_the_chemical_potential_shifted_by_eV": {"-0.2": 14.4, "-0.1": 15.9, "+0.1": 12.9, "+0.2": 11.7}, "percent_in_the_up_spin": 30, "conductivity_over_the_bulk's_if_all_states_had_one_lifetime": 0.863}}, "density_of_states_at_the_chemical_potential_per_eV_and_atom_of_the_conductor": 2.0, "the_bulk's_density_of_states": 1.73, "work_function_eV": 4.71, "excess_energy_eV_per_atom": 0.386, "excess_energy_per_nominal_surface_J_m2": 1.96, "moments_in_the_atoms'_spheres_muB": {"least": 0.68, "most": 0.73, "sum": 2.82}}}, "agreement_on_the_conductance_per_area": {"[011]": {"range_across_methods_as_percent_of_their_mean": 4, "it_is": "below the bulk's in every method"}, "[001]": {"range_across_methods_as_percent_of_their_mean": 7, "it_is": "below the bulk's in every method"}}, "inside_the_film": {"about": "In PBEsol. The shares of the conductance along [011] weigh each state by its projections on the atoms' spheres, which favour d orbitals.", "layers": 4, "spacings_of_the_top_layers_in_the_bulk_and_here_A": [[1.731, 1.673], [1.731, 1.759], [1.731, 1.673]], "percent_of_the_conductance_by_layer_from_the_top": [["Ni", 27.2], ["Ni", 22.8], ["Ni", 22.8], ["Ni", 27.2]]}, "structure_in_PBEsol": {"repeat_A": [[2.4478, 0.0, 0.0], [0.0, 2.4478, 0.0]], "currents'_directions": {"[011]": [1.0, 0.0, 0.0], "[001]": [0.707, 0.707, 0.0]}, "atoms_A": [["Ni", 1.224, 1.224, 7.547], ["Ni", 0.0, 0.0, 9.221], ["Ni", 1.224, 1.224, 10.979], ["Ni", 0.0, 0.0, 12.653]], "their_moments_muB": [0.71, 0.65, 0.65, 0.71]}, "run_times": ["PBEsol relaxation of a bulk crystal, in VASP, 2 runs (1 atoms): 11 to 24 s each on 16 vCPUs (AMD EPYC, Intel Xeon).", "PBEsol bands of a bulk crystal, in VASP (1 atoms): 44 s on 16 vCPUs (AMD EPYC).", "r²SCAN relaxation of a bulk crystal, in VASP, 2 runs (1 atoms): 54 to 55 s each on 16 vCPUs (AMD EPYC, Intel Xeon).", "r²SCAN bands of a bulk crystal, in VASP (1 atoms): 229 s on 16 vCPUs (AMD EPYC).", "RPBE relaxation of a bulk crystal, in VASP, 2 runs (1 atoms): 16 to 18 s each on 16 vCPUs (AMD EPYC, Intel Xeon).", "RPBE bands of a bulk crystal, in VASP (1 atoms): 101 s on 16 vCPUs (AMD EPYC).", "PBEsol relaxation of a film, in VASP, 3 runs (4 atoms): 48 to 234 s each on 16 vCPUs (AMD EPYC).", "PBEsol single point of a film, in VASP, 3 runs (4 atoms): 51 to 114 s each on 16 vCPUs (AMD EPYC, Intel Xeon).", "PBEsol bands of a film, in VASP (4 atoms): 1,075 s on 16 vCPUs (AMD EPYC).", "PBEsol single point of a bulk crystal, in VASP (1 atoms): 72 s on 16 vCPUs (Intel Xeon).", "r²SCAN bands of a film, in VASP (4 atoms): 1,660 s on 16 vCPUs (Intel Xeon).", "r²SCAN single point of a film, in VASP (4 atoms): 305 s on 16 vCPUs (AMD EPYC).", "r²SCAN single point of a bulk crystal, in VASP (1 atoms): 136 s on 16 vCPUs (AMD EPYC).", "RPBE bands of a film, in VASP (4 atoms): 572 s on 16 vCPUs (Intel Xeon).", "RPBE single point of a film, in VASP (4 atoms): 102 s on 16 vCPUs (AMD EPYC).", "RPBE single point of a bulk crystal, in VASP (1 atoms): 67 s on 16 vCPUs (AMD EPYC)."]}